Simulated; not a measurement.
{"formula": "LaRhGeN", "space_group": "P4/nmm", "property": "relaxed structure and formation energy", "method": {"name": "r²SCAN", "program": "dft", "known_error": "On compounds other than oxides and halides in our tests, it missed measured formation enthalpies by 0.06 eV per atom and volumes by 1.6% on average. Its competing phases and elements may have used one too. Put on one zero, their energies agreed within 0.13 meV per atom in nine of ten, but about one magnetic run in fifty ended in another state."}, "notes": ["A learned potential took the relaxation's first steps, and DFT finished it. No distortion of lower symmetry was looked for, except any that an order of spins or orbitals brings, so the crystal may be unstable against one.", "The hull is built from a list of measured and predicted phases of these elements, in the same method. Most of those were relaxed by a learned potential and then loosely by DFT, which in a few left the potential's cell as it was.", "In our tests the cohesive energies of 22 transition metals missed by 0.4 eV per atom on average, and a compound carries its elements' errors in proportion.", "The states at the Fermi level are averaged over about 0.1 eV.", "The formation energy is relative to double hcp La, fcc Rh, diamond Ge and N₂ molecules.", "Our list of phases has no other structure of this formula, so none was compared."], "values": {"formation_energy_eV_per_atom": -1.109, "energy_above_hull_meV_per_atom": 0, "cohesive_energy_eV_per_atom": 5.62, "band_gap_eV": 0.0, "states_at_fermi_level_per_eV_per_atom": 0.33, "unenhanced_sommerfeld_coefficient_mJ_per_K2_per_mol_of_atoms": 0.79, "density_g_per_cm3": 7.88, "volume_Å3_per_atom": 17.31, "magnetic_order": "none", "dimensions_of_bonding": 3, "is_polar": false, "nearest_neighbours_Å": {"Ge–N": 1.9, "La–N": 2.36, "Rh–Ge": 2.41}, "neighbours": {"La": "5 N (1 at 2.36 and 4 at 2.86 Å), 4 Ge at 3.28 Å, 4 Rh at 3.57 Å and 8 La (4 at 3.88 and 4 at 4.03 Å)", "Rh": "4 Ge at 2.41 Å, 4 Rh at 2.85 Å and 4 La at 3.57 Å", "Ge": "1 N at 1.90 Å, 4 Rh at 2.41 Å and 4 La at 3.28 Å", "N": "1 Ge at 1.90 Å and 5 La (1 at 2.36 and 4 at 2.86 Å) [NGeLa₅ octahedron, uneven bonds, angles 84 to 96°]"}, "shortest_distances_of_other_pairs_Å": {"Ge–Ge": 3.89}, "lowest_mixture_of_other_formulas": [{"formula": "La5Ge3N9", "space_group": "Aea2", "share_of_atoms": 0.304, "formation_energy_eV_per_atom": -1.076, "structure_is_by_analogy": true}, {"formula": "LaRh6Ge4", "space_group": "P-6m2", "share_of_atoms": 0.295, "formation_energy_eV_per_atom": -0.785, "structure_is_from": "the Materials Project"}, {"formula": "LaRh2Ge2", "space_group": "I4/mmm", "share_of_atoms": 0.223, "formation_energy_eV_per_atom": -0.967, "structure_is_from": "the Materials Project"}, {"formula": "LaN", "space_group": "I4mm", "share_of_atoms": 0.179, "formation_energy_eV_per_atom": -1.531, "structure_is_from": "our own calculations"}], "energy_above_that_mixture_meV_per_atom": -62}, "structure": {"origin_choice": 2, "cell": {"a": 4.028, "c": 8.535}, "sites": [["La", "2c", 0.25, 0.25, 0.3457], ["Rh", "2a", 0.75, 0.25, 0], ["Ge", "2c", 0.25, 0.25, 0.845], ["N", "2c", 0.25, 0.25, 0.622]], "relaxed_in": "r²SCAN", "before_relaxation": {"source": "a calculated one from the Alexandria database", "space_group": "P4/nmm", "origin_choice": 2, "cell": {"a": 4.049, "c": 8.601}, "sites": [["La", "2c", 0.25, 0.25, 0.3472], ["Rh", "2a", 0.75, 0.25, 0], ["Ge", "2c", 0.25, 0.25, 0.8424], ["N", "2c", 0.25, 0.25, 0.6199]]}}, "notes_on_the_results": {"notes": ["Through its 5 N, La shares edges with 8 La, and corners with 4 La (La–N–La 169°). That count leaves out Rh and Ge.", "The LaN in the mixture lies 12 meV per atom below a measured form, which is in space group Fm-3m (COD 1537959).", "The relaxed crystal is itself among the listed phases, one from Alexandria.", "No lower state came from starting with parallel or opposed spins."]}, "run_times": {"relaxation_and_ground_state": ["The learned potential PET-MAD, first guess at the structure, which DFT may not use (8 atoms): 12 s on 4 vCPUs (Intel Xeon).", "r²SCAN single point, 9 runs: from 7 s (8 atoms, 216 k-points, light settings) to 29 s (8 atoms, 216 k-points, spin-polarised, light settings) on 4 vCPUs (AMD EPYC), summing to 2.2 min.", "r²SCAN single point, 2 runs (16 atoms, spin-polarised, light settings): 8 s (108 k-points) and 11 s (128 k-points) on 16 vCPUs (AMD EPYC).", "r²SCAN relaxation (8 atoms, 294 k-points, 6 steps): 24 s on 4 vCPUs (AMD EPYC).", "r²SCAN relaxation (8 atoms, 576 k-points, 4 steps): 11 s on 16 vCPUs (AMD EPYC).", "r²SCAN single point with band energies (8 atoms, 294 k-points, bands at 160 k-points): 15 s on 4 vCPUs (AMD EPYC).", "Together these used 20 vCPU-minutes."]}}